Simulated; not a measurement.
{"formula": "HfCuSiAs", "space_group": "P4/nmm", "property": "orbital make-up of the electronic states", "method": {"name": "r²SCAN, with Löwdin's projections of the states", "program": "our DFT code", "known_error": "In our tests on 61 crystals, our DFT code and VASP agreed within 0.05 eV on a centre and 1 point on a share nine times in ten, but another choice of orbitals often changes a share by 10 to 60% of itself, and typically moves a centre by 0.1 eV, or by 0.3 for an early metal's d and 0.7 for a metal's p."}, "notes": ["Our DFT code projects the states on free atoms' orbitals, made orthogonal by Löwdin's method, and our own script averages over energy, so counts and shares are approximate.", "A shell's centre is the mean energy of the middle 80% of its filled states, over all its element's atoms, and its marks are the means around their 10% and 90% points. Its count includes its share of the bonds, so a formally empty shell has one too.", "Energies are from the Fermi level, and states are counted down to −12 eV, or −17 for Hf 5d, Si 3p, As 4s and As 4p. A shell may have gaps between its marks, so its centre is a mean and needn't be a level. Weight in a distant band can pull a mark far out, and the centre too.", "Densities of states are of both spins, and are converged to about 5%, except beside narrow peaks and in dips. Those at the Fermi level are averaged over about 0.1 eV, so beside a steep edge they take in its tail.", "The rest of the states lies in shells that aren't named, such as most elements' outer s, or in no orbital, as between the atoms. Most metals' empty p shells aren't projected on, so their neighbours' counts and shares take in part of that weight.", "These states are calculated without spin–orbit coupling, which would split Hf 5d."], "values": {"filled_shells": {"Hf 5d": {"electrons_per_atom": 3.2, "centre_eV": -3.4, "lower_mark_eV": null, "upper_mark_eV": -1.1}, "Cu 3d": {"electrons_per_atom": 9.7, "centre_eV": -3.75, "lower_mark_eV": -5.1, "upper_mark_eV": -2.4}, "Si 3p": {"electrons_per_atom": 2.8, "centre_eV": -4.0, "lower_mark_eV": null, "upper_mark_eV": -1.4}, "As 4s": {"electrons_per_atom": 1.5, "centre_eV": -12.36, "lower_mark_eV": -13.4, "upper_mark_eV": -7.8}, "As 4p": {"electrons_per_atom": 3.9, "centre_eV": -4.41, "lower_mark_eV": -6.9, "upper_mark_eV": -1.5}}, "states_at_the_fermi_level_per_eV_per_atom": 0.15, "mean_states_per_eV_per_atom_in_ranges_from_the_fermi_level": {"−1.5 to 0 eV": 0.26, "−0.3 to 0 eV": 0.11, "0 to 0.3 eV": 0.18, "0 to 1.5 eV": 0.31}, "shares_at_the_fermi_level_percent": {"Hf 5d": 43, "Si 3p": 23, "As 4p": 16, "Cu 3d": 6, "As 4s": 1, "the rest": 11}, "states_at_the_fermi_level_per_eV_per_atom_of_its_element": {"Hf 5d": 0.26, "Cu 3d": 0.037, "Si 3p": 0.14, "As 4s": 0.004, "As 4p": 0.095}}, "structure": {"origin_choice": 2, "cell": {"a": 3.622, "c": 9.674}, "sites": [["Hf", "2c", 0.25, 0.25, 0.2813], ["Cu", "2a", 0.75, 0.25, 0], ["Si", "2b", 0.75, 0.25, 0.5], ["As", "2c", 0.25, 0.25, 0.821]], "relaxed_in": "r²SCAN", "starting_structure": "a calculated one from the Materials Project"}, "ground_state": {"method": "r²SCAN", "program": "our DFT code", "energy_above_hull_meV_per_atom": 12, "magnetic_order": "none"}, "notes_on_the_results": {"notes": ["Part of Hf 5d lies far down, among the s bands, which pull its lower mark down to −8.8 eV, so that isn't given as a value.", "Part of Si 3p lies far down, among the s bands, which pull its lower mark down to −9.1 eV, so that isn't given as a value.", "Within 1.5 eV of the Fermi level the density of states, per eV and atom and averaged over about 0.1 eV, is highest (0.53) at the lower end of that range. Within 1.5 eV of the Fermi level it is lowest (0.098) at −0.20 eV."]}, "run_times": {"this_property": ["Our DFT code, r²SCAN single point with density of states (8 atoms, 400 k-points, 2,268-point k-mesh for the density of states): 13 s on 16 vCPUs (AMD EPYC)."]}}